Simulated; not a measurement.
{"formula": "K2HgBr2F2", "space_group": "I4/mmm", "property": "spin–orbit splittings at the band edges", "method": {"name": "r²SCAN with spin–orbit coupling", "program": "dft", "known_error": "In our tests on 11 semiconductors with no atom heavier than tellurium, r²SCAN's split-off energies were typically 5% under the measured ones (in Carrier and Wei, arXiv:cond-mat/0403409), while its gaps are usually too narrow, and its spin splittings have had only one test against measurement (Sakano et al., arXiv:1205.3005)."}, "notes": ["The bands, and so the gap, were made self-consistent with spin–orbit coupling, with no atom moved.", "The crystal has an inversion, which with time reversal keeps every level twofold, so no band's spins are split.", "Coordinates of k are in the reciprocal axes of the conventional cell.", "The remaining notes are on the crystal's structure and ground state.", "The gap of a halide in r²SCAN+rVV10 is typically 25 to 35% too narrow, by our tests."], "structure": {"cell": {"a": 4.679, "c": 15.554}, "sites": [["K", "4e", 0, 0, 0.3864], ["Hg", "2a", 0, 0, 0], ["Br", "4e", 0, 0, 0.1696], ["F", "4c", 0, 0.5, 0]], "relaxed_in": "r²SCAN+rVV10", "starting_structure": "a calculated one from the Alexandria database"}, "values": {"r²SCAN_gap_without_the_coupling_eV": 2.46, "r²SCAN_gap_with_the_coupling_eV": 2.41, "valence_top_at": "zone-boundary point k = (0.5, 0.5, 0.5)", "conduction_bottom_at": "Γ", "valence_spin_splitting_meV": 0, "valence_spin_splitting_coefficient_α_eV_Å": 0, "conduction_spin_splitting_meV": 0, "conduction_spin_splitting_coefficient_α_eV_Å": 0}, "ground_state": {"method": "r²SCAN+rVV10", "program": "dft", "energy_above_hull_meV_per_atom": 4, "magnetic_order": "none"}, "notes_on_the_results": {"notes": ["Without the coupling, neither edge is a threefold level that lies clear of the other bands, so no split-off energy is given."]}, "run_times": {"this_property": ["r²SCAN single point, 2 runs (7 atoms): 6 s (75 k-points) and 10 s (243 k-points) on 4 vCPUs (Intel Xeon).", "r²SCAN single point with band energies, 2 runs (7 atoms, 75 k-points): 7 s (bands at 14 k-points) and 15 s (bands at 55 k-points) on 4 vCPUs (Intel Xeon).", "r²SCAN+SOC single point with band energies (7 atoms, 75 k-points, with a search for the band edges over many further k-points): 14 s on 16 vCPUs (Intel Xeon).", "Together these used 6.3 vCPU-minutes."]}}